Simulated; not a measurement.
{"formula": "ZrNbSi", "space_group": "P4/nmm", "property": "electric field gradients and quadrupole couplings", "method": {"name": "r²SCAN", "program": "dft", "known_error": "In our tests on 74 crystals, 83 quadrupole couplings of various elements lay typically 10% from the measured ones, and within 25% four times in five, though small ones can be far off."}, "notes": ["The gradients are for atoms at rest. Vzz is the tensor's principal value of largest size. A coupling is the size of eQVzz/h, for the isotope's tabulated quadrupole moment Q (Stone, IAEA, INDC(NDS)-0833, 2021)."], "caution": "Some of these results are doubtful; see the notes after them.", "structure": {"origin_choice": 2, "cell": {"a": 3.821, "c": 7.47}, "sites": [["Zr", "2c", 0.25, 0.25, 0.3627], ["Nb", "2a", 0.75, 0.25, 0], ["Si", "2c", 0.25, 0.25, 0.7394]], "relaxed_in": "r²SCAN", "starting_structure": "a calculated one from the Alexandria database"}, "values": {"sites": {"Zr": {"Vzz_1e21_V_per_m2": -5.84, "asymmetry": 0.0, "isotope": "91Zr", "quadrupole_coupling_size_MHz": 24.9, "highest_NQR_line_MHz": 7.46}, "Nb": {"Vzz_1e21_V_per_m2": -2.07, "asymmetry": 0.0, "Vzz_axis": "along c", "isotope": "93Nb", "quadrupole_coupling_size_MHz": 16.0, "highest_NQR_line_MHz": 2.67}, "Si": {"Vzz_1e21_V_per_m2": -1.2, "asymmetry": 0.0}}}, "ground_state": {"method": "r²SCAN", "program": "dft", "energy_above_hull_meV_per_atom": 13, "magnetic_order": "none"}, "notes_on_the_results": {"notes": ["By Löwdin's projections, Nb's d orbitals hold 4.40 electrons, and dxy + dx²−y² − (dxz + dyz)/2 − dz² is +0.13, with z along the axis of Vzz. These counts move charge from anions to cations, so they compare only between sites with like neighbours, and to about 0.03 electron. A positive imbalance makes Vzz more positive, but uneven p orbitals, which aren't counted, often outweigh it.", "At Zr and Si, a coarser mesh of k-points may change the gradient by up to a quarter, or by 0.04 × 10²¹ V/m² where it is small.", "The remaining notes are on the crystal's structure and ground state.", "The crystal lies 13 meV per atom above another structure of this formula, one from OQMD in space group Pnma."]}, "run_times": {"this_property": ["r²SCAN single point with electric field gradients (6 atoms, 3,584 k-points): 8 s on 16 vCPUs (AMD EPYC).", "r²SCAN single point with electric field gradients (6 atoms, 1,690 k-points): 15 s on 4 vCPUs (Intel Xeon).", "r²SCAN single point (6 atoms, 810 k-points): 19 s on 4 vCPUs (Intel Xeon).", "Together these used 4.4 vCPU-minutes."]}}